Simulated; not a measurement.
{"formula": "Rb2MgZnCl6", "space_group": "R-3m", "property": "relaxed structure and formation energy", "method": {"name": "r²SCAN+rVV10", "program": "dft"}, "notes": ["A learned potential took the relaxation's first steps, and DFT finished it. No distortion of lower symmetry was looked for, except any that an order of spins or orbitals brings, so the crystal may be unstable against one.", "The hull is built from a list of measured and predicted phases of these elements, in the same method. Most of those were relaxed by a learned potential and then loosely by DFT, which in a few left the potential's cell as it was.", "A label such as Rb1 counts that element's sites, in the structure's order.", "The formation energy is relative to bcc Rb, hcp Mg, hcp Zn and Cl₂ molecules.", "Our list of phases has no other structure of this formula, so none was compared.", "The gap of a halide in r²SCAN+rVV10 is typically 25 to 35% too narrow, by our tests."], "structure": {"cell": {"a": 6.994, "c": 35.041}, "sites": [["Rb", "6c", 0, 0, 0.1249], ["Rb", "6c", 0, 0, 0.2908], ["Mg", "3a", 0, 0, 0], ["Mg", "3b", 0, 0, 0.5], ["Zn", "6c", 0, 0, 0.4132], ["Cl", "18h", 0.1612, 0.8388, 0.4566], ["Cl", "18h", 0.1661, 0.8339, 0.6257]], "relaxed_in": "r²SCAN+rVV10", "before_relaxation": {"source": "a calculated one from the Alexandria database", "space_group": "R-3m", "cell": {"a": 7.169, "c": 35.825}, "sites": [["Rb", "6c", 0, 0, 0.1237], ["Rb", "6c", 0, 0, 0.291], ["Mg", "3a", 0, 0, 0], ["Mg", "3b", 0, 0, 0.5], ["Zn", "6c", 0, 0, 0.4132], ["Cl", "18h", 0.1579, 0.8421, 0.4564], ["Cl", "18h", 0.1663, 0.8337, 0.626]]}}, "values": {"formation_energy_eV_per_atom": -2.053, "energy_above_hull_meV_per_atom": 11, "cohesive_energy_eV_per_atom": 3.36, "band_gap_eV": 4.24, "gap_is_direct": true, "least_direct_gap_eV": 4.24, "density_g_per_cm3": 3.18, "volume_Å3_per_atom": 24.74, "magnetic_order": "none", "dimensions_of_bonding": 3, "is_polar": false, "nearest_neighbours_Å": {"Zn–Cl": 2.43, "Mg–Cl": 2.48, "Rb–Cl": 3.5}, "neighbours": {"Rb1": "12 Cl (6 at 3.50, 3 at 3.57 and 3 at 3.64 Å) [RbCl₁₂ anticuboctahedron]", "Rb2": "12 Cl (6 at 3.50, 3 at 3.51 and 3 at 3.55 Å) [RbCl₁₂ cuboctahedron]", "Mg1 and Mg2": "6 Cl at 2.48 Å [MgCl₆ octahedron, angles 86 to 94°]", "Zn": "6 Cl (3 at 2.43 and 3 at 2.47 Å) [ZnCl₆ octahedron]", "Cl1 and Cl2": "1 Zn at 2.43 to 2.47 Å, 1 Mg at 2.48 Å and 4 Rb at 3.50 to 3.64 Å"}, "shortest_distances_of_other_pairs_Å": {"Mg–Zn": 3.04}, "lowest_mixture_of_other_formulas": [{"formula": "RbMgCl3", "space_group": "P6_3/mmc", "share_of_atoms": 0.5, "formation_energy_eV_per_atom": -2.307, "structure_is_from": "the Materials Project"}, {"formula": "Rb2ZnCl4", "space_group": "Pnma", "share_of_atoms": 0.35, "formation_energy_eV_per_atom": -1.991, "structure_is_from": "the Materials Project"}, {"formula": "ZnCl2", "space_group": "P4_2/nmc", "share_of_atoms": 0.15, "formation_energy_eV_per_atom": -1.424, "structure_is_from": "the Materials Project"}], "energy_above_that_mixture_meV_per_atom": 11}, "notes_on_the_results": {"notes": ["Through its 6 Cl, Mg1 shares corners with 6 Zn. Through its 6 Cl, Mg2 shares faces with 2 Zn. Through its 6 Cl, Zn shares a face with 1 Mg, and corners with 3 Mg. That count leaves out Rb.", "No moments survive from a start with parallel spins.", "The band gap is direct, at Γ."], "on_the_method": {"known_error": "On compounds with a large volume per atom in our tests, it missed measured formation enthalpies by 0.06 eV per atom and volumes by 1.7% on average. Its competing phases and elements may have used any of our builds. Put on one zero, their energies agreed within 0.13 meV per atom in nine of ten, but about one magnetic run in fifty ended in another state."}}, "run_times": {"relaxation_and_ground_state": ["The learned potential PET-MAD, first guess at the structure, which DFT may not use (20 atoms): 15 s on 4 vCPUs (AMD EPYC).", "r²SCAN+rVV10 single point (20 atoms, 25 k-points, spin-polarised): 21 s on 4 vCPUs (Intel Xeon).", "r²SCAN+rVV10 single point (20 atoms, 108 k-points): 7 s on 16 vCPUs (Intel Xeon).", "r²SCAN+rVV10 relaxation (20 atoms, 25 k-points, 6 steps): 13 s on 16 vCPUs (Intel Xeon).", "r²SCAN+rVV10 single point with band energies (20 atoms, 25 k-points, bands at 26 k-points): 11 s on 16 vCPUs (Intel Xeon).", "r²SCAN+rVV10 single point with band energies (20 atoms, 25 k-points, bands at 3 k-points): 26 s on 4 vCPUs (Intel Xeon).", "Together these used 12 vCPU-minutes."]}}